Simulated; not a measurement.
{"formula": "Ca2Fe2O5", "space_group": "Fmmm", "property": "refractive index and optical absorption", "method": {"name": "r²SCAN+U by independent particles, moved to HSE06's gap, without excitons, local fields, phonons or spin–orbit coupling", "program": "dft", "known_error": "We have no test on magnets, and in our tests on 54 other crystals with direct gaps over 1.2 eV, it missed the refractive index measured below the gap by 3% on average."}, "notes": ["In a magnet one shift for all transitions is crude, and those within an ion's own shell, which colour many such crystals, are missing.", "The onsets share the error of HSE06's gap. In our tests on 44 magnetic insulators of 3d metals, HSE06 missed the measured gap, mostly an edge of absorption, by 0.7 eV on average, and was usually too wide.", "The remaining notes are on the crystal's structure and ground state.", "In our tests on oxides, the gap in r²SCAN with a U missed measured ones by 0.5 eV on average, and was about as often too wide as too narrow.", "r²SCAN+U can choose the wrong magnetic order, or give one to a crystal that really has none."], "values": {"refractive_index_at_long_wavelengths": 2.02, "electronic_permittivity": 4.09, "refractive_index_at_589_nm": 2.09, "refractive_index_at_589_nm_by_polarisation": {"along a": 2.12, "along b": 2.03, "along c": 2.13}, "birefringence_at_long_wavelengths": 0.08, "birefringence_at_589_nm": 0.093, "abbe_number": 19, "onset_of_direct_absorption_at_1_per_μm_eV": 3.62, "onset_above_band_gap_eV": 0.63, "onset_of_direct_absorption_at_10_per_μm_eV": 4.19, "direct_absorption_at_589_nm_per_μm": 0, "efficiency_of_an_ideal_solar_cell_0.5_μm_thick_by_direct_absorption_percent": 0.9}, "structure": {"cell": {"a": 7.761, "b": 7.92, "c": 14.671}, "sites": [["Ca", "16m", 0, 0.2218, 0.1441], ["Fe", "8d", 0.25, 0, 0.25], ["Fe", "8g", 0.3177, 0, 0], ["O", "8f", 0.25, 0.25, 0.25], ["O", "8h", 0, 0.3305, 0], ["O", "8i", 0, 0, 0.2704], ["O", "16n", 0.2011, 0, 0.1093]], "relaxed_in": "r²SCAN+U (U = 2.5 eV on Fe)", "starting_structure": "a calculated one from the Alexandria database"}, "ground_state": {"method": "r²SCAN+U", "program": "dft", "energy_above_hull_meV_per_atom": 18, "magnetic_order": "antiferromagnetic"}, "notes_on_the_results": {"notes": ["Every transition is moved up by 1.05 eV, which makes the least direct gap 3.19 eV, as in HSE06. The band gap in HSE06 is 2.99 eV, and without phonons nothing is absorbed between the two.", "The transition across r²SCAN+U's least direct gap is forbidden or nearly so: its Kane energy 2|p|²/m is under 0.01 eV. The first transition at that point whose mean Kane energy is 1 eV or more lies 1.82 eV higher.", "Direct absorption that is under 1 per μm, but can still matter in a thick piece, begins at the least direct gap of 3.19 eV.", "Some polarisation reaches 1 per μm at 3.59 eV, and at 3.89 eV all of them do, a spread of 0.30 eV. By axis, it is first reached at 3.59 eV along a, 3.63 eV along b and 3.89 eV along c.", "Up to 10 eV, the mean ε₂, smoothed by 0.1 eV, has a peak of 6.5 at 5.3 eV.", "Sunlight (AM1.5G) offers 1.9 mA/cm² above the band gap of 2.99 eV, of which a film 500 nm thick on a mirror, with no reflection at its front, absorbs 0.4 by direct transitions. With only the radiative loss of a perfect absorber with that gap, a film's efficiency would be 0.9%.", "The remaining notes are on the crystal's structure and ground state.", "The crystal lies 18 meV per atom above another structure of this formula, a measured one (COD 7229416) in space group Pnma."]}, "run_times": {"this_property": ["HSE06 single point with band energies (36 atoms, 16 k-points, bands at 3 k-points, spin-polarised): 61 s on 16 vCPUs (AMD EPYC).", "r²SCAN+U single point with independent-particle optics (36 atoms, 100 k-points, 50-point k-mesh for the optics, 344 bands, k·p interpolation between the k-points, spin-polarised): 2.7 min on 16 vCPUs (AMD EPYC).", "r²SCAN+U single point with independent-particle optics (36 atoms, 100 k-points, 1 k-point for the optics, 130 empty bands, spin-polarised): 91 s on 16 vCPUs (AMD EPYC).", "Together these used 83 vCPU-minutes."]}}